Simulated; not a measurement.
{"formula": "Rb2ZnH4", "space_group": "Pnma", "property": "point defect", "of": {"defect": "Rb vacancy", "site": ["Rb", "4c", 0.3407, 0.25, 0.9045]}, "method": {"name": "r²SCAN supercell at one k-point, searched from several starting structures in PBEsol, corrected for its size, and set against HSE06's band edges", "program": "VASP 6.6.1, with our DFT code for the band edges and the permittivity, and pydefect 0.10.1 for the correction"}, "notes": ["The remaining notes are on the crystal's structure and ground state.", "The gap in r²SCAN is typically 20 to 30% too narrow, by our tests."], "caution": "Some of these results are doubtful; see the notes after them.", "structure": {"cell": {"a": 8.142, "b": 5.997, "c": 10.55}, "sites": [["Rb", "4c", 0.0172, 0.25, 0.185], ["Rb", "4c", 0.3407, 0.25, 0.9045], ["Zn", "4c", 0.2578, 0.25, 0.5825], ["H", "4c", 0.1949, 0.25, 0.4337], ["H", "4c", 0.459, 0.25, 0.5937], ["H", "8d", 0.1835, 0.0261, 0.652]], "relaxed_in": "r²SCAN", "starting_structure": "a calculated one from the Materials Project"}, "values": {"stable_charges": null, "transition_levels": null, "formation_energy_with_fermi_level_at_valence_band_top_eV": null, "formation_energy_with_fermi_level_in_mid_gap_eV": null}, "ground_state": {"method": "r²SCAN", "program": "our DFT code", "energy_above_hull_meV_per_atom": 0, "magnetic_order": "none"}, "notes_on_the_results": {"notes": ["Charges from +1 to −1 were calculated, in a supercell of 56 atoms whose images lie 10.1 Å apart. There, at one mean-value k-point, away from Γ, VASP relaxed six defect structures with PBEsol, and then, with r²SCAN, the best at each charge that the defect held. A relaxation stops, often at its first step in the second functional, once it is predicted to gain under 4 meV more in the first or 8 meV in the second, and that gain is counted. One that runs out of steps may have up to 50 meV left. The size correction (after Kumagai and Oba) uses a static permittivity of 6.5 to 7.2 by axis. Of two sites it is on the one that is lowest at a charge of −1, by 0.08 eV in PBEsol. Its other charges were started only there, and on another site its levels may differ.", "The band edges are HSE06's, by our DFT code, 5.2 eV apart. Aligned by the mean electrostatic potential, HSE06's valence-band top lies 0.47 eV below r²SCAN's, and its conduction-band bottom 0.14 eV above r²SCAN's, whose gap is 4.58 eV with the supercell's settings. Unless it is said below, a deep level stays put while those edges move, so its depth changes by that edge's shift.", "The defect's levels aren't settled, since at a charge of +1 the whole cell rearranged. Started from the same rearrangement, the perfect supercell gains nothing that matters in PBEsol, so the rearrangement is the defect's own, and reaches too far for this cell.", "The study goes on without counting those runs of the defect, so none of the numbers below is settled. That leaves no calculated state at a charge of +1, though one there may be stable. It may lie far lower, so any formation energy below may be far too high, and any charge beyond those that were calculated is a guess. As the Fermi level rises through the gap, the defect's charge goes from 0 to −1. (0/−1) lies 1.49 eV above the valence-band top and 3.70 eV below the conduction-band bottom: its hole traps itself on and around one Zn (one with 4 H neighbours). That comes from the closed shell's own orbital, counted from the band edge, which avoids the self-interaction that spreads such a carrier. This level moves with that edge, so HSE06's shift is no part of its depth. In our tests a carrier that spreads this far over its neighbours came out 0.2 to 0.3 eV too deep in a cell of the usual size.", "At a charge of −1, its 11 nearest H (at first 3.03 to 3.42 Å away) move about 0.2 Å outwards, and its 4 nearest Zn (at first 3.40 to 3.63 Å away) move about 0.15 Å outwards. At a charge of 0 the defect has the trapped hole. 32% of its orbital is on one Zn, with 50% in all on two H nearby. The Zn's 4 bonds to H, of 1.65 Å, shorten by between 0.00 and 0.06 Å. The Zn moves 0.28 Å relative to those neighbours. Of the atoms that hold it, two H close from 2.65 to 1.79 Å.", "Formation energy, not settled: 2.04 eV with the Fermi level in mid-gap (3.14 eV at the valence-band top and −0.56 eV at the conduction-band bottom), with a chemical potential, counted from the element at 0 K, of 0.00 eV for Rb, in equilibrium with elemental Rb and solid RbZn₁₃ from the Materials Project. By these energies the crystal can't form from H₂ at 1000 K and 1 bar (−0.71 eV for H), so the growth that needs the least of that gas is taken, whether or not it is the best. Where the energy is below zero, the defect would form until it had moved the Fermi level.", "At a charge of 0 the defect can capture an electron from the conduction-band bottom, which frees 3.70 eV. Its luminescence isn't settled, since its levels aren't, so these numbers are only for information. The atoms then move, by 4.6 amu^½ Å in mass-weighted distance, and give 1.39 eV to phonons, so the emission peaks at 2.30 eV. Of that relaxation, 0.37 eV is the correction for the cell's size, mostly for the ions' polarisation beyond it. The motion and its forces are only those within the cell. By the forces that set off that motion, the phonons' mean energy is 98 meV, and so the Huang–Rhys factor is 14. That makes the band 0.87 eV wide at half its height in the cold, and 0.89 eV at 300 K. The two states' parabolas cross 0.95 eV up, which is the classical barrier to capture without light. Any error in HSE06's gap passes into these energies.", "At a charge of +1 at least one starting structure didn't settle, or rearranged the whole cell, and is left out.", "These further numbers aren't settled. A state at a charge of +1 isn't counted, since the whole cell rearranged. If it is counted, then by r²SCAN's own states, at +1, 0 and −1, without the trapped one, (+1/−1) lies 2.26 eV above the valence-band top."], "on_the_method": {"known_error": "This sort of defect wasn't checked systematically, but donors' levels deeper than 0.1 eV were 0.4 eV from measured ones on average, and anion vacancies' 0.6 eV; formation energies were 0.5 eV off for Schottky and Frenkel pairs, nearly all in halides, and a like calculation of neutral oxygen vacancies was 0.8 eV off."}}, "run_times": {"this_property": ["Our DFT code, r²SCAN single point (28 atoms, 24 k-points): 13 s on 4 vCPUs (AMD EPYC).", "Our DFT code, HSE06 single point with band energies (28 atoms, 18 k-points, bands at 4 k-points): 2.6 min on 16 vCPUs (AMD EPYC).", "Our DFT code, r²SCAN single point with band energies (28 atoms, 54 k-points, bands at 4 k-points): 7 s on 16 vCPUs (AMD EPYC).", "Our DFT code, r²SCAN DFPT Γ-point phonons, permittivity and Born charges with their ground state (28 atoms, 24 k-points, further k-points of its own for the field's response): 58 s on 16 vCPUs (AMD EPYC).", "pydefect, finite-size charge corrections, 15 runs: 2 to 3 s each on 4 vCPUs, summing to 32 s.", "Its runs, timed or not, include those on the perfect crystal, and any on an element, but not those behind its hull of competing phases."]}}